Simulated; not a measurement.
{"formula": "HfPTe", "space_group": "Immm", "property": "band gap", "method": {"name": "HSE06, without phonons or spin–orbit coupling, but for the values that name the coupling", "program": "dft", "known_error": "In our tests HSE06 closed several narrow gaps, of up to 0.3 eV, and an optical one of 0.75 eV. A zero can also be false where the real crystal has a lower symmetry."}, "notes": ["The calculation keeps the crystal's symmetry, so it could miss a gap that needs orbitals or charges to order, or atoms to pair."], "values": {"band_gap_eV": 0.0, "band_gap_with_spin_orbit_eV": 0.0}, "structure": {"cell": {"a": 3.657, "b": 5.662, "c": 13.133}, "sites": [["Hf", "4i", 0, 0, 0.3781], ["P", "4g", 0, 0.3025, 0], ["Te", "4j", 0.5, 0, 0.2021]], "relaxed_in": "r²SCAN", "starting_structure": "a calculated one from the Alexandria database"}, "ground_state": {"method": "r²SCAN", "program": "dft", "energy_above_hull_meV_per_atom": 47, "band_gap_eV": 0.0, "band_gap_with_spin_orbit_eV": 0.0, "magnetic_order": "none"}, "notes_on_the_results": {"notes": ["The valence and conduction bands overlap, by at least 0.21 eV.", "When HSE06 is made self-consistent with spin–orbit coupling, any gap is still under 0.05 eV.", "The remaining notes are on the crystal's structure and ground state.", "Spin–orbit coupling takes the ground state's density of states at the Fermi level from 0.07 to 0.05 per eV per atom."]}, "run_times": {"this_property": ["HSE06 single point with band energies (6 atoms, 135 k-points, bands at 10 k-points): 21 s on 16 vCPUs (AMD EPYC).", "HSE06+SOC single point with band energies (6 atoms, 135 k-points, bands at 3 k-points): 2.9 min on 16 vCPUs (AMD EPYC).", "Together these used 52 vCPU-minutes."]}}